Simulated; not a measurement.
{"formula": "Ca3Al2P4", "space_group": "C2/c", "property": "point defect", "of": {"defect": "Ca on Al's site"}, "method": {"name": "r²SCAN supercell at one k-point, searched from several starting structures in PBEsol, corrected for its size, and set against HSE06's band edges", "program": "VASP 6.6.1, with our DFT code for the band edges and the permittivity, and pydefect 0.10.1 for the correction", "known_error": "This sort of defect wasn't checked systematically, but donors' levels deeper than 0.1 eV were 0.4 eV from measured ones on average, and anion vacancies' 0.6 eV, and localised holes were up to 0.8 eV too deep; formation energies were 0.5 eV off for Schottky and Frenkel pairs, nearly all in halides, and a like calculation of neutral oxygen vacancies was 0.8 eV off."}, "notes": ["Charges from +1 to −1 were calculated, in a supercell of 54 atoms whose images lie 9.8 Å apart. There, at one mean-value k-point, away from Γ, VASP relaxed ten defect structures with PBEsol, and then, with r²SCAN, the best at each charge that the defect held. A relaxation stops, often at its first step in the second functional, once it is predicted to gain under 4 meV more in the first or 8 meV in the second, and that gain is counted. One that runs out of steps may have up to 50 meV left. The size correction (after Kumagai and Oba) uses a static permittivity of 14 to 22 by axis.", "Only the nearest neighbours are listed, so longer bonds may be left out.", "The remaining notes are on the crystal's structure and ground state.", "The gap in r²SCAN is typically 20 to 30% too narrow, by our tests."], "values": {"host_band_gap_eV": 1.93, "stable_charges": [0, -1], "further_charges_may_be_stable": true, "transition_levels": [{"charges": "0/-1", "above_valence_band_eV": 0.15, "below_conduction_band_eV": 1.77, "kind": "hole localised at the defect"}], "formation_energy_with_fermi_level_at_valence_band_top_eV": {"+1": 2.76, "0": 2.12, "-1": 2.27}, "formation_energy_with_fermi_level_in_mid_gap_eV": 1.31, "growth_for_these_energies": {"favours_the_defect": "most", "chemical_potentials_from_elements_at_0_K_eV": {"Ca": -2.0, "Al": -1.24}, "in_equilibrium_with": ["solid Ca₃AlP₃ (structure by analogy)", "solid CaP from the Materials Project"]}, "opposite_growth": {"chemical_potentials_from_elements_at_0_K_eV": {"Ca": -1.59, "Al": 0.0}, "in_equilibrium_with": ["elemental Al", "solid AlP from the Materials Project"], "adds_to_formation_energy_eV": 0.83}, "unpaired_electrons": {"0": 1, "-1": 0}, "capture_of_a_carrier": {"charge_before": 0, "captures": "electron", "zero_phonon_line_eV": 1.77, "relaxation_energy_eV": 0.53, "mean_phonon_energy_meV": 30, "huang_rhys_factor": 17.6, "classical_barrier_to_nonradiative_capture_eV": 0.72, "emission_peak_if_radiative_eV": 1.24, "emission_width_at_300_K_eV": 0.41}}, "structure": {"cell": {"a": 12.631, "b": 9.821, "c": 6.46, "beta": 90.39}, "sites": [["Ca", "4e", 0, 0.0986, 0.25], ["Ca", "8f", 0.1206, 0.3708, 0.972], ["Al", "8f", 0.2037, 0.124, 0.5892], ["P", "8f", 0.1136, 0.3281, 0.4765], ["P", "8f", 0.1558, 0.0859, 0.9359]], "relaxed_in": "r²SCAN", "starting_structure": "a calculated one from the Materials Project"}, "ground_state": {"method": "r²SCAN", "program": "our DFT code", "energy_above_hull_meV_per_atom": 0, "magnetic_order": "none"}, "notes_on_the_results": {"notes": ["Aligned by the mean electrostatic potential, HSE06's valence-band top lies 0.26 eV below r²SCAN's, and its conduction-band bottom 0.11 eV above r²SCAN's, whose gap is 1.56 eV with the supercell's settings. Unless it is said below, a deep level stays put while those edges move, so its depth changes by that edge's shift.", "At the level (0/−1) the hole is localised on a pair of P that were 3.53 Å apart. Its energy is taken from the orbital that it empties, in the distorted cell with that orbital filled, since r²SCAN would spread it out, and moves with the valence-band top from r²SCAN to HSE06. It isn't known whether the defect can turn positive, since no starting structure put a second hole into the first one's distortion.", "At a charge of −1, it has 4 P at 2.64 to 2.68 Å and 1 Al at 2.99 Å, where Al had 4 P at 2.35 to 2.41 Å and 1 Al at 2.97 Å. At a charge of 0 the defect has the localised hole. It is shared by two P, which close from 3.53 to 3.15 Å and hold 33% and 28% of its orbital.", "At a charge of +1 it or the atoms near it can rearrange, but the best such structure that was found misses being stable by 0.64 eV where it comes nearest: it has 5 P at 2.58 to 2.97 Å, 1 Al at 2.76 Å and 1 Ca at 3.12 Å, where Al had 4 P at 2.35 to 2.41 Å, and lies 1.3 Å off the site, and one P atom has moved 0.9 Å towards the defect's site, and two P have formed a bond of 2.33 Å.", "At a charge of 0 the defect can capture an electron from the conduction-band bottom, which frees 1.77 eV. The atoms then move, by 3.0 amu^½ Å in mass-weighted distance, and give 0.53 eV to phonons, so the emission peaks at 1.24 eV. Of that relaxation, 0.10 eV is the correction for the cell's size, mostly for the ions' polarisation beyond it. The motion and its forces are only those within the cell. By the forces that set off that motion, the phonons' mean energy is 30 meV, and so the Huang–Rhys factor is 18. That makes the band 0.30 eV wide at half its height in the cold, and 0.41 eV at 300 K. The two states' parabolas cross 0.72 eV up, which is the classical barrier to capture without light. Any error in HSE06's gap passes into these energies. Stiff modes rule the phonons' mean energy, so the Huang–Rhys factor is a lower bound. In our tests in GaN, this method's emission peaks were 0.15 to 0.9 eV too low."]}, "run_times": {"this_property": ["Our DFT code, r²SCAN single point (18 atoms, 24 k-points): 9 s on 4 vCPUs (Intel Xeon Platinum 8375C).", "Our DFT code, HSE06 single point with band energies (18 atoms, 36 k-points, bands at 1 k-point): 3.3 min on 16 vCPUs (AMD EPYC).", "Our DFT code, r²SCAN single point with band energies (18 atoms, 50 k-points, bands at 4 k-points): 17 s on 4 vCPUs (Intel Xeon 6975P-C).", "Our DFT code, r²SCAN DFPT Γ-point phonons, permittivity and Born charges with their ground state (18 atoms, 48 k-points, further k-points of its own for the field's response): 5.5 min on 4 vCPUs (Intel Xeon 6975P-C).", "pydefect, finite-size charge corrections, 12 runs: 2 to 4 s each on 4 vCPUs (AMD EPYC), summing to 29 s.", "Its runs, timed or not, include those on the perfect crystal, and any on an element, but not those behind its hull of competing phases."]}}